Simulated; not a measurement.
{"formula": "Ir2ZnIn2", "space_group": "C2/c", "property": "relaxed structure and formation energy", "method": {"name": "r²SCAN", "program": "our DFT code", "known_error": "On alloys and other crystals with few anions or none in our tests, it missed measured formation enthalpies by 0.05 eV per atom and volumes by 1.5% on average. Its competing phases and elements may have used any of our builds. Put on one zero, their energies agreed within 0.13 meV per atom in nine of ten, but about one magnetic run in fifty ended in another state."}, "notes": ["A learned potential took the relaxation's first steps, and DFT finished it. No distortion of lower symmetry was looked for, except any that an order of spins or orbitals brings, so the crystal may be unstable against one.", "The values with spin–orbit coupling rest on a further run, with no atom moved. All the others leave it out. In our tests on six compounds, our DFT code and VASP differed by 0.01 eV per atom on average in the coupling's effect on the formation energy.", "The hull is built from a list of measured and predicted phases of these elements, in the same method. Most of those were relaxed by a learned potential and then loosely by DFT, which in a few left the potential's cell as it was.", "In our tests the cohesive energies of 22 transition metals missed by 0.4 eV per atom on average, and a compound carries its elements' errors in proportion.", "The states at the Fermi level are averaged over about 0.1 eV.", "The formation energy is relative to fcc Ir, hcp Zn and tetragonal In."], "structure": {"cell": {"a": 9.862, "b": 5.17, "c": 7.384, "beta": 107.43}, "sites": [["Ir", "8f", 0.1312, 0.1554, 0.0118], ["Zn", "4e", 0, 0.1555, 0.25], ["In", "8f", 0.1466, 0.346, 0.65]], "relaxed_in": "r²SCAN", "before_relaxation": {"source": "a calculated one from the Alexandria database", "space_group": "C2/c", "cell": {"a": 9.912, "b": 5.223, "c": 7.476, "beta": 107.44}, "sites": [["Ir", "8f", 0.131, 0.1547, 0.011], ["Zn", "4e", 0, 0.1594, 0.25], ["In", "8f", 0.1475, 0.3467, 0.65]]}}, "values": {"formation_energy_eV_per_atom": -0.178, "energy_above_hull_meV_per_atom": 104, "cohesive_energy_eV_per_atom": 4.28, "band_gap_eV": 0.0, "states_at_fermi_level_per_eV_per_atom": 0.38, "unenhanced_sommerfeld_coefficient_mJ_per_K2_per_mol_of_atoms": 0.89, "density_g_per_cm3": 12.56, "volume_Å3_per_atom": 17.96, "magnetic_order": "none", "formation_energy_with_spin_orbit_eV_per_atom": -0.166, "band_gap_with_spin_orbit_eV": 0.0, "states_at_fermi_level_with_spin_orbit_per_eV_per_atom": 0.4, "dimensions_of_bonding": 3, "is_polar": false, "nearest_neighbours_Å": {"Ir–Zn": 2.48, "Ir–In": 2.76}, "neighbours": {"Ir": "2 Zn at 2.48 and 2.55 Å, 2 Ir at 2.59 and 3.01 Å and 6 In at 2.76 to 3.22 Å", "Zn": "4 Ir (2 at 2.48 and 2 at 2.55 Å) and 8 In at 3.04 to 3.34 Å", "In": "6 Ir at 2.76 to 3.22 Å, 4 Zn at 3.04 to 3.34 Å and 5 In at 3.35 to 3.62 Å"}, "lowest_mixture_of_other_formulas": [{"formula": "IrIn2", "space_group": "Fm-3m", "share_of_atoms": 0.6, "formation_energy_eV_per_atom": -0.282, "structure_is_from": "Alexandria"}, {"formula": "IrZn", "space_group": "C2/m", "share_of_atoms": 0.4, "formation_energy_eV_per_atom": -0.24, "structure_is_from": "OQMD"}], "energy_above_that_mixture_meV_per_atom": 87}, "notes_on_the_results": {"notes": ["The crystal lies 104 meV per atom above another structure of this formula, one from Alexandria in space group Immm. That structure has a formation energy of −0.282 eV per atom and 17.6 Å³ per atom, and is listed with 5 atoms in its primitive cell. On its own mesh of k-points, that structure's gap is zero in r²SCAN.", "No lower state came from starting with parallel spins."]}, "run_times": {"relaxation_and_ground_state": ["The learned potential PET-MAD, first guess at the structure, which DFT may not use (10 atoms): 10 s on 4 vCPUs (AMD EPYC).", "Our DFT code, r²SCAN single point, 2 runs (10 atoms): 13 s (192 k-points, light settings) and 21 s (72 k-points, spin-polarised) on 4 vCPUs (Intel Xeon).", "Our DFT code, r²SCAN single point, 3 runs (10 atoms): from 6 s (480 k-points) to 13 s (192 k-points, spin-polarised, light settings) on 16 vCPUs, summing to 30 s.", "Our DFT code, r²SCAN relaxation (10 atoms, 240 k-points, 6 steps): 19 s on 16 vCPUs (Intel Xeon).", "Our DFT code, r²SCAN single point with band energies (10 atoms, 240 k-points, bands at 388 k-points): 25 s on 16 vCPUs (Intel Xeon).", "Our DFT code, r²SCAN single point with density of states (10 atoms, 108 k-points, 864-point k-mesh for the density of states): 15 s on 16 vCPUs (Intel Xeon).", "Our DFT code, r²SCAN+SOC single point with density of states (10 atoms, 108 k-points, 864-point k-mesh for the density of states): 59 s on 16 vCPUs (Intel Xeon).", "Together these used 42 vCPU-minutes."]}}